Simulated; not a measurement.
{"formula": "CsCrGe2Cl8", "space_group": "P-3", "property": "orbital make-up of the electronic states", "method": {"name": "r²SCAN+U+rVV10 (U = 1 eV on Cr), with Löwdin's projections of the states", "program": "our DFT code", "known_error": "In our tests on eleven compounds of Cr to Ni, VASP's U, which acts on other orbitals than our DFT code's, gave the d states 1 to 9 points more of the valence edge, in one made the lowest empty state another band's, and moved the d states' centre up by up to 0.4 eV and the anion's p down by up to 0.6 in the five where those were compared, while another choice of orbitals often changes a share by 10 to 60% of itself."}, "notes": ["Our DFT code projects the states on free atoms' orbitals, made orthogonal by Löwdin's method, and our own script averages over energy, so counts and shares are approximate.", "A shell's centre is the mean energy of the middle 80% of its filled states, over all its element's atoms, and its marks are the means around their 10% and 90% points. Its count includes its share of the bonds, so a formally empty shell has one too.", "Energies are from the valence-band top, and states are counted down to −17 eV. A shell may have gaps between its marks, so its centre is a mean and needn't be a level. Weight in a distant band can pull a mark far out, and the centre too.", "The U lowers the filled states of the shell that it acts on and raises the empty ones, so these figures depend on its size.", "The shares of the highest filled and the lowest empty state are means over any states that are degenerate with them. Those within 0.3 eV can differ, since a flatter band nearby can outweigh that state.", "The rest of the states lies in shells that aren't named, such as most elements' outer s, or in no orbital, as between the atoms. Most metals' empty p shells aren't projected on, so their neighbours' counts and shares take in part of that weight.", "The empty d shell of Cs isn't projected on, so the other atoms' shares take in part of that weight.", "These states are calculated without spin–orbit coupling, which would split Cs 5p.", "The remaining notes are on the crystal's structure and ground state.", "In our tests on five chlorides and bromides, the gap in r²SCAN with a U was up to 1.5 eV too narrow.", "r²SCAN+U+rVV10 can choose the wrong magnetic order, or give one to a crystal that really has none."], "caution": "The crystal's structure or ground state is in some doubt; see the notes after the results.", "structure": {"cell": {"a": 6.53, "c": 8.628}, "sites": [["Cs", "1a", 0, 0, 0], ["Cr", "1b", 0, 0, 0.5], ["Ge", "2d", "1/3", "2/3", 0.344], ["Cl", "2d", "1/3", "2/3", 0.0811], ["Cl", "6g", 0.0725, 0.3228, 0.6587]], "relaxed_in": "r²SCAN+U+rVV10 (U = 1 eV on Cr)", "starting_structure": "a calculated one from the Alexandria database"}, "values": {"filled_shells": {"Cs 5p": {"electrons_per_atom": 6.0, "centre_eV": -6.6, "lower_mark_eV": -6.7, "upper_mark_eV": -6.2}, "Cr 3d": {"electrons_per_atom": 4.5, "centre_eV": -2.64, "lower_mark_eV": -5.4, "upper_mark_eV": -0.9}, "Ge 4s": {"electrons_per_atom": 1.9, "centre_eV": -5.52, "lower_mark_eV": -9.4, "upper_mark_eV": -0.3}, "Ge 4p": {"electrons_per_atom": 1.5, "centre_eV": null, "lower_mark_eV": null, "upper_mark_eV": -1.3}, "Cl 3p": {"electrons_per_atom": 5.4, "centre_eV": -2.41, "lower_mark_eV": -4.3, "upper_mark_eV": -1.0}}, "shares_within_0.3_eV_of_the_valence_band_top_percent": {"Cl 3p": 66, "Ge 4s": 22, "Cr 3d": 6, "Ge 4p": 5, "the rest": 2}, "shares_within_0.3_eV_of_the_conduction_band_bottom_percent": {"Cr 3d": 59, "Cl 3p": 32, "Ge 4p": 2, "the rest": 6}, "shares_of_the_highest_filled_state_percent": {"Cl 3p": 67, "Ge 4s": 18, "Cr 3d": 9, "Ge 4p": 3, "the rest": 3}, "shares_of_the_lowest_empty_state_percent": {"Cr 3d": 59, "Cl 3p": 27, "Ge 4p": 6, "the rest": 7}, "other_spins_edge_below_the_valence_band_top_eV": 0.14, "other_spins_edge_above_the_conduction_band_bottom_eV": 0.96, "top_and_bottom_have_opposite_spins": false}, "ground_state": {"method": "r²SCAN+U+rVV10", "program": "our DFT code", "energy_above_hull_meV_per_atom": 35, "magnetic_order": "ferromagnetic", "kind_of_order_is_decided_in_this_method": false}, "notes_on_the_results": {"notes": ["Part of Ge 4p lies far down, among the s bands, which pull its lower mark down to −14.8 eV, and can pull its centre too, which comes out at −4.56 eV, so neither is given as a value.", "The highest energy at which Cs 5p holds most of the states is −6.49 eV, and the next band begins 1.90 eV above that.", "The remaining notes are on the crystal's structure and ground state.", "The magnetic order is undecided, since the lowest states are too close to rank with confidence.", "The gap depends on the order: in r²SCAN+U+rVV10 and on the same k-points, another state, with opposed spins and no net moment, has a gap that is 0.11 eV wider."]}, "run_times": {"this_property": ["Our DFT code, r²SCAN+U+rVV10 single point with density of states (12 atoms, 75 k-points, 700-point k-mesh for the density of states, spin-polarised): 75 s on 16 vCPUs (Intel Xeon)."]}}